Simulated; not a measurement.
{"formula": "C18H18CuN8O16", "space_group": "P-1", "property": "magnetic ground state among collinear orders", "method": {"name": "r²SCAN+rVV10", "program": "dft", "known_error": "On insulators without a U in our tests, it told rightly whether a magnet has a net moment or is an antiferromagnet in 124 of 135, missed measured ordered moments by 0.4 μB on average, and gave an order to 9 of 22 that really have none. Its competing phases and elements may have used any of our builds. Put on one zero, their energies agreed within 0.13 meV per atom in nine of ten, but about one magnetic run in fifty ended in another state."}, "notes": ["The moments are spins alone, and a site's is that within a sphere whose radius is about 0.4 of its atom's shortest bond.", "A label such as O1 counts that element's sites, in the structure's order.", "Without a U, the gap in r²SCAN+rVV10 of a compound with moments on an open d shell can be several times too narrow."], "caution": "Some of these results are doubtful; see the notes after them.", "structure": {"cell": {"a": 7.924, "b": 8.18, "c": 9.373, "alpha": 74.74, "beta": 91.36, "gamma": 87.44}, "sites": [["Cu", "1a", 0, 0, 0], ["C", "2i", 0.0572, 0.2825, 0.7502], ["C", "2i", 0.109, 0.1897, 0.6461], ["C", "2i", 0.1092, 0.4541, 0.7129], ["C", "2i", 0.2052, 0.524, 0.5954], ["C", "2i", 0.207, 0.2577, 0.527], ["C", "2i", 0.2536, 0.4236, 0.5023], ["C", "2i", 0.3338, 0.856, 0.9929], ["C", "2i", 0.4043, 0.3065, 0.0054], ["C", "2i", 0.4861, 0.0522, 0.2136], ["O", "2i", 0.019, 0.7742, 0.1311], ["O", "2i", 0.0553, 0.0349, 0.2546], ["O", "2i", 0.0854, 0.4318, 0.1582], ["O", "2i", 0.1409, 0.929, 0.5982], ["O", "2i", 0.1763, 0.6344, 0.8536], ["O", "2i", 0.2291, 0.9785, 0.9383], ["O", "2i", 0.3781, 0.648, 0.3489], ["O", "2i", 0.4302, 0.3969, 0.3184], ["N", "2i", 0.0624, 0.0169, 0.6648], ["N", "2i", 0.0631, 0.5598, 0.8111], ["N", "2i", 0.3597, 0.4936, 0.3814], ["N", "2i", 0.4765, 0.8357, 0.9296], ["H", "2i", 0.2442, 0.6527, 0.577], ["H", "2i", 0.2439, 0.1823, 0.4528], ["H", "2i", 0.3111, 0.7626, 0.0965], ["H", "2i", 0.2791, 0.2588, -0.0022], ["H", "2i", 0.3496, 0.0481, 0.2225], ["H", "2i", 0.3981, 0.3935, 0.0754], ["H", "2i", 0.4441, 0.3723, 0.8957], ["H", "2i", 0.459, 0.0747, 0.7769], ["H", "2i", 0.4611, 0.8997, 0.6976]], "relaxed_in": "r²SCAN+rVV10", "starting_structure": "a measured one from the Crystallography Open Database"}, "values": {"magnetic_order": "ferromagnetic", "kind_of_order_is_decided_in_this_method": false, "net_moment_μB_per_formula_unit": 1.0, "magnetisation_T": 0.02, "site_moments_μB": {"Cu": 0.68, "O1": 0.05, "O6": 0.05}}, "ground_state": {"method": "r²SCAN+rVV10", "program": "dft", "energy_above_hull_meV_per_atom": 515}, "notes_on_the_results": {"notes": ["Its volume ends 8% smaller than in the measured structure from which it began. The calculation leaves out thermal and zero-point expansion.", "The magnetic order is undecided, since the lowest states are too close to rank with confidence. One of them has opposed spins and no net moment, and the values are for another. The spins lie 7.9 Å or more apart and hardly couple, so they would be paramagnetic at all but the lowest temperatures.", "This is the lowest state found from nine collinear starts. With the full k-points, and relaxed only where that promised a gain, the best other state, in which the share of Cu–Cu pairs that are opposed is all at 7.92 Å, none at 8.18 Å and none at 9.37 Å, lies within 0.1 meV per Cu of it."]}}